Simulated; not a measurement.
{"formula": "PbTe", "space_group": "P6_3/mmc", "property": "Bader charges", "method": {"name": "r²SCAN+rVV10, with Bader's analysis of the density", "program": "our DFT code", "known_error": "In our tests on over 100 crystals, our DFT code's and VASP's mean charges of an element differed by 0.01 e in the median, and by about 0.3 e at most, in perchlorates, where our DFT code's match a calculation with all the electrons."}, "notes": ["A Bader charge is not an oxidation state: in a salt it's usually smaller, and in an alloy it also counts how the atoms share the space.", "Our own script averages the atoms' charges, and gives any maximum of the density on a bond between two like atoms of a non-metal or metalloid to those atoms.", "The values leave out spin–orbit coupling.", "The remaining notes are on the crystal's structure and ground state.", "Without spin–orbit coupling, the gap in r²SCAN+rVV10 of a compound of Pb, Bi or Po can be far wider than the real one, as it is in PbTe and Bi₂Te₃.", "With spin–orbit coupling a gap in r²SCAN+rVV10 is usually too narrow, so it needn't be nearer the real one than the gap without."], "structure": {"cell": {"a": 4.421, "c": 8.128}, "sites": [["Pb", "2c", "1/3", "2/3", 0.25], ["Te", "2a", 0, 0, 0]], "relaxed_in": "r²SCAN+rVV10", "starting_structure": "a calculated one from the Alexandria database"}, "values": {"mean_charges_e": {"Pb": 0.75, "Te": -0.75}, "mean_basin_volumes_Å3": {"Pb": 29.0, "Te": 39.9}}, "ground_state": {"method": "r²SCAN+rVV10", "program": "our DFT code", "energy_above_hull_meV_per_atom": 110, "magnetic_order": "none"}, "notes_on_the_results": {"notes": ["The remaining notes are on the crystal's structure and ground state.", "The crystal lies 110 meV per atom above another structure of this formula, a measured one (COD 9011358) in space group Fm-3m.", "Spin–orbit coupling takes the ground state's density of states at the Fermi level from 0.00 to 0.11 per eV per atom."]}, "run_times": {"this_property": ["Our DFT code, r²SCAN+rVV10 single point with Bader charges (4 atoms, 405 k-points): 8 s on 4 vCPUs (AMD EPYC)."]}}